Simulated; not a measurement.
{"formula": "Sr2InRuO6", "space_group": "Fm-3m", "property": "Mössbauer parameters", "of": {"nucleus": "99Ru"}, "method": {"name": "r²SCAN", "program": "dft", "known_error": "In our tests its isomer shifts missed 11 measured ones by 0.06 mm/s on average, of a range of 1.9."}, "notes": ["The parameters are for atoms at rest. Velocities are for the γ ray of 89.4 keV. The coupling is eQVzz, for the excited level's tabulated quadrupole moment Q of +231 mb (Stone, IAEA, INDC(NDS)-0833, 2021).", "The hyperfine field rests on the calculated magnetic order, leaves out its orbital and dipolar parts, which can be as large, and isn't given as a value. In our tests on two oxides, with parallel spins, it was 0.9 and 2.9 times the measured one.", "The isomer shift is against Ru metal, from the density at the nucleus by a straight line that is fitted to the measured shifts of 11 sites. Four of those are complex ions, which we calculated in salts of our own choice. We haven't compared this nucleus's calculated couplings with measured ones.", "Spin–orbit coupling is left out, which can move the gradients at and beside In. In our tests it moved some heavy elements' by next to nothing, and Bi's in Bi₂Se₃ by over half.", "The gradients are those of the magnetic state, whose order, uneven filling of the orbitals or slight distortion can give a site a gradient or an asymmetry that the structure's symmetry forbids.", "The gradient at Ru depends on how its open d shell is filled, which spin–orbit coupling, left out here, can change. In our tests on four salts of Fe with nearly degenerate d orbitals, the splittings were mostly 1.6 to 3 times too large.", "The remaining notes are on the crystal's structure and ground state.", "r²SCAN can choose the wrong magnetic order, or give one to a crystal that really has none."], "caution": "The crystal's structure or ground state is in some doubt; see the notes after the results.", "values": {"sites": {"Ru": {"isomer_shift_mm_per_s": 0.08, "quadrupole_coupling_mm_per_s": -0.01, "Vzz_1e21_V_per_m2": -0.075, "asymmetry": 0, "Vzz_axis": "along ⟨100⟩ (towards a neighbouring O)", "contact_hyperfine_field_T": null}}}, "structure": {"cell": {"a": 8.074}, "sites": [["Sr", "8c", 0.25, 0.25, 0.25], ["In", "4a", 0, 0, 0], ["Ru", "4b", 0.5, 0.5, 0.5], ["O", "24e", 0.2604, 0, 0]], "relaxed_in": "r²SCAN", "starting_structure": "a calculated one from the Alexandria database"}, "ground_state": {"method": "r²SCAN", "program": "dft", "energy_above_hull_meV_per_atom": 34, "magnetic_order": "antiferromagnetic"}, "notes_on_the_results": {"notes": ["At Ru the calculation gives a contact hyperfine field of size 50.4 T.", "By Löwdin's projections, Ru's d orbitals hold 5.93 electrons, and dxy + dx²−y² − (dxz + dyz)/2 − dz² is 0.00, with z along the axis of Vzz. These counts move charge from anions to cations, so they compare only between sites with like neighbours, and to about 0.03 electron. A positive imbalance makes Vzz more positive, but uneven p orbitals, which aren't counted, often outweigh it.", "The structure's symmetry would allow no gradient at Ru, but the magnetic order, or a distortion too slight to be shown, breaks that symmetry.", "The remaining notes are on the crystal's structure and ground state.", "The crystal lies 34 meV per atom above another structure of this formula, one from our own calculations in space group P2_1/c.", "Without a U, the gap in r²SCAN of a compound with moments on an open d shell can be several times too narrow.", "The ground state leaves out spin–orbit coupling, which is strong on Ru, and can change or remove the moments, and with them the order and any gap."]}, "run_times": {"this_property": ["r²SCAN single point with electric field gradients (20 atoms, 150 k-points, spin-polarised): 22 s on 16 vCPUs (Intel Xeon).", "r²SCAN single point (20 atoms, 150 k-points, spin-polarised): 29 s on 16 vCPUs (Intel Xeon).", "Together these used 14 vCPU-minutes."]}}